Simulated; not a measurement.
{"formula": "La2BiAsO6", "space_group": "Cmc2_1", "property": "band gap", "method": {"name": "HSE06, without phonons or spin–orbit coupling, but for the values that name the coupling", "program": "dft", "known_error": "In our tests on 56 compounds of Tl, Pb or Bi, HSE06 without spin–orbit coupling missed the measured gap by 0.5 eV on average, and was usually too wide."}, "notes": ["The change that spin–orbit coupling makes to the gap is from HSE06 made self-consistent with it.", "In our tests on 16 gaps under 4 eV, HSE06 with the coupling was 0.2 eV narrower than measured on average, and it can be 1 eV narrower in an ionic crystal.", "Coordinates of k are in the reciprocal axes of the conventional cell."], "values": {"band_gap_eV": 3.48, "gap_type": "indirect", "valence_top_at": "Γ", "conduction_bottom_at": "zone-boundary point k = (0, 1, 0)", "least_direct_gap_eV": 3.7, "least_direct_gap_at": "zone-boundary point k = (0, 1, 0)", "band_gap_with_spin_orbit_eV": 3.3, "least_direct_gap_with_spin_orbit_eV": 3.51}, "structure": {"cell": {"a": 9.346, "b": 11.595, "c": 6.22}, "sites": [["La", "8b", 0.2, 0.1126, 0], ["Bi", "4a", 0, 0.4023, 0.004], ["As", "4a", 0, 0.17, 0.4378], ["O", "4a", 0, 0.0457, 0.2578], ["O", "4a", 0, 0.2281, 0.8979], ["O", "8b", 0.1458, 0.2492, 0.3253], ["O", "8b", 0.1681, 0.4697, 0.7921]], "relaxed_in": "r²SCAN", "starting_structure": "a calculated one from the Open Quantum Materials Database"}, "ground_state": {"method": "r²SCAN", "program": "dft", "energy_above_hull_meV_per_atom": 114, "band_gap_eV": 2.76, "band_gap_with_spin_orbit_eV": 2.59, "magnetic_order": "none"}, "run_times": {"this_property": ["HSE06 single point with band energies, 2 runs (20 atoms): 28 s (3×3×3 k-mesh, bands at 2 k-points) and 33 s (36 k-points, bands at 4 k-points) on 16 vCPUs (AMD EPYC).", "HSE06+SOC single point with band energies (20 atoms, 3×3×3 k-mesh, bands at 2 k-points): 2.0 min on 32 vCPUs (AMD EPYC).", "Together these used 81 vCPU-minutes."]}}